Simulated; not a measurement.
{"formula": "NaPdBr4", "space_group": "P2_1/c", "property": "magnetic ground state among collinear orders", "method": {"name": "r²SCAN+rVV10", "program": "dft", "known_error": "On insulators without a U in our tests, it told rightly whether a magnet has a net moment or is an antiferromagnet in 124 of 135, missed measured ordered moments by 0.4 μB on average, and gave an order to 9 of 22 that really have none. Its competing phases and elements may have used any of our builds. Put on one zero, their energies agreed within 0.13 meV per atom in nine of ten, but about one magnetic run in fifty ended in another state."}, "notes": ["The moments are spins alone, and a site's is that within a sphere whose radius is about 0.4 of its atom's shortest bond.", "A label such as Br2 counts that element's sites, in the structure's order.", "Without a U, the gap in r²SCAN+rVV10 of a compound with moments on an open d shell can be several times too narrow."], "caution": "Some of these results are doubtful; see the notes after them.", "structure": {"cell": {"a": 7.028, "b": 3.911, "c": 12.121, "beta": 105.39}, "sites": [["Na", "2a", 0, 0, 0], ["Pd", "2d", 0.5, 0, 0.5], ["Br", "4e", 0.1594, 0.0012, 0.3716], ["Br", "4e", 0.413, 0.0421, 0.1233]], "relaxed_in": "r²SCAN+rVV10", "starting_structure": "a calculated one from the Alexandria database"}, "values": {"magnetic_order": "antiferromagnetic", "kind_of_order_is_decided_in_this_method": true, "net_moment_μB_per_formula_unit": 0.0, "site_moments_μB": {"Pd": [0.49, -0.49], "Br2": [0.16, -0.16, 0.1, -0.1]}, "list_of_orders": [{"order": "the ground state's order (spins opposed in half of the Pd–Pd pairs at 3.91 Å, 1/4 at 6.35 Å and all at 7.03 Å)", "energy_meV_per_magnetic_atom": -5.1}, {"order": "spins opposed in none of the Pd–Pd pairs at 3.91 Å, all at 6.35 Å and all at 7.03 Å", "energy_meV_per_magnetic_atom": -2.2}, {"order": "spins opposed in none of the Pd–Pd pairs at 3.91 Å, all at 6.35 Å and none at 7.03 Å", "energy_meV_per_magnetic_atom": -2.1}, {"order": "spins opposed in none of the Pd–Pd pairs at 3.91 Å, half at 6.35 Å and all at 7.03 Å", "energy_meV_per_magnetic_atom": -1.3}, {"order": "parallel spins", "energy_meV_per_magnetic_atom": 0}, {"order": "spins opposed in all of the Pd–Pd pairs at 3.91 Å, half at 6.35 Å and none at 7.03 Å", "energy_meV_per_magnetic_atom": 9.0}]}, "ground_state": {"method": "r²SCAN+rVV10", "program": "dft", "energy_above_hull_meV_per_atom": 37}, "notes_on_the_results": {"notes": ["By their coarse meshes of k-points, the list's energies can be several meV off.", "Spins are opposed in half of the Pd–Pd pairs at 3.91 Å.", "This is the lowest state found from ten collinear starts. The list's distances and energies, per Pd, are from rougher runs with fewer k-points, on the structure relaxed from parallel spins. With the two compared states relaxed and with the full k-points, this state lies 5.4 meV per Pd below parallel spins. The list leaves out further states, from −1.2 up."]}}